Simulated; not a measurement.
{"formula": "Cs4Mn3InCl12", "space_group": "Im-3m", "property": "Bader charges", "method": {"name": "r²SCAN+U+rVV10 (U = 1.7 eV on Mn), with Bader's analysis of the density", "program": "our DFT code", "known_error": "In our tests on over 100 crystals, our DFT code's and VASP's mean charges of an element differed by 0.01 e in the median, and by about 0.3 e at most, in perchlorates, where our DFT code's match a calculation with all the electrons."}, "notes": ["A Bader charge is not an oxidation state: in a salt it's usually smaller, and in an alloy it also counts how the atoms share the space.", "Our own script averages the atoms' charges, and gives any maximum of the density on a bond between two like atoms of a non-metal or metalloid to those atoms.", "The remaining notes are on the crystal's structure and ground state.", "In our tests on five chlorides and bromides, the gap in r²SCAN with a U was up to 1.5 eV too narrow.", "r²SCAN+U+rVV10 can choose the wrong magnetic order, or give one to a crystal that really has none."], "structure": {"cell": {"a": 10.322}, "sites": [["Cs", "8c", 0.25, 0.25, 0.25], ["Mn", "6b", 0, 0.5, 0.5], ["In", "2a", 0, 0, 0], ["Cl", "12d", 0.25, 0, 0.5], ["Cl", "12e", 0.2607, 0, 0]], "relaxed_in": "r²SCAN+U+rVV10 (U = 1.7 eV on Mn)", "starting_structure": "a calculated one from the Alexandria database"}, "values": {"mean_charges_e": {"Cs": 0.87, "Mn": 1.46, "In": 1.29, "Cl": -0.76}, "mean_basin_volumes_Å3": {"Cs": 35.7, "Mn": 11.3, "In": 17.9, "Cl": 29.6}}, "ground_state": {"method": "r²SCAN+U+rVV10", "program": "our DFT code", "energy_above_hull_meV_per_atom": 38, "magnetic_order": "antiferromagnetic"}, "run_times": {"this_property": ["Our DFT code, r²SCAN+U+rVV10 single point with Bader charges (40 atoms, 108 k-points, spin-polarised): 82 s on 16 vCPUs (Intel Xeon)."]}}